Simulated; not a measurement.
{"formula": "PbBiO(PO4)", "space_group": "P-1", "property": "large polarons", "method": {"name": "r²SCAN, by Fröhlich's model and Feynman's solution of it, from the band masses, the Born charges and the vibrations at Γ", "program": "dft", "known_error": "In our tests on six simple semiconductors and halides, the electrons' coupling lay within 20% of the value that follows from measurements in five (listed by Devreese, arXiv:cond-mat/0004497) and was half of it in CuCl (whose measured phonon we took from memory), and holes, edges of d or f bands and compounds of Pb, Bi or Po weren't tested."}, "notes": ["Spin–orbit coupling is left out. Where an edge is made of the levels of Pb or Bi, other than s levels, it can change that carrier's mass severalfold, and the other values change with the mass.", "Masses are in electron masses, at the polar phonons' energy from each band edge, and α is the Fröhlich coupling. The model leaves out short-range forces, which can trap a carrier whatever its α.", "Here k is in the reciprocal vectors of the cell that is given.", "The remaining notes are on the crystal's structure and ground state.", "With spin–orbit coupling a gap in r²SCAN is usually too narrow, so it needn't be nearer the real one than the gap without."], "caution": "Some of these results are doubtful; see the notes after them.", "values": {"electron_frohlich_coupling": 3.17, "electron_polaron_binding_meV": 153, "electron_polaron_mass_m_e": 1.6, "hole_frohlich_coupling": 5.9, "hole_polaron_binding_meV": null, "hole_polaron_mass_m_e": null, "mean_longitudinal_polar_phonon_meV": 46}, "structure": {"cell": {"a": 5.894, "b": 6.939, "c": 6.992, "alpha": 106.97, "beta": 108.67, "gamma": 102.01}, "sites": [["Pb", "2i", 0.1634, 0.1181, 0.3257], ["Bi", "2i", 0.3863, 0.7293, 0.9464], ["P", "2i", 0.186, 0.6581, 0.3615], ["O", "2i", 0.0211, 0.2384, 0.6394], ["O", "2i", 0.0619, 0.42, 0.2024], ["O", "2i", 0.2604, 0.9941, 0.9619], ["O", "2i", 0.3414, 0.6695, 0.5912], ["O", "2i", 0.3737, 0.781, 0.2907]], "relaxed_in": "r²SCAN", "starting_structure": "a calculated one from the Materials Project"}, "ground_state": {"method": "r²SCAN", "program": "dft", "energy_above_hull_meV_per_atom": 0, "magnetic_order": "none"}, "notes_on_the_results": {"notes": ["ε∞ is 4.06 and ε₀ is 20.8, and 1/ε∞ − 1/ε₀, as a mean over directions, is 0.197. The longitudinal polar modes that screen most lie between 22 and 132 meV. One mean stands for them only roughly.", "Electrons, at the zone-boundary point k = (0, 0.5, −0.5): the conductivity mass is 0.70, and α uses ⟨√m⟩² = 0.79. Summed over the polar modes, α is 3.17, and with a mean phonon of 46 meV the length √(ħ/2mω) is 10.2 Å. The polaron is bound by 153 meV, and its mass is 1.6. With the band's anisotropy, the coupling is taken to add to the polaron's mass as α = 3.69 would in a round band. By direction and band, the masses run from about 0.46 to 2.5 or more, so one mass stands for them only roughly. Another valley at a point near k = (0.37, 0.34, −0.23), 0.13 eV further from the gap, is left out.", "Holes, at a point near k = (0.54, −0.35, 0.11): the conductivity mass is 2.4, and α uses ⟨√m⟩² = 2.8. Summed over the polar modes, α is 5.90, and with a mean phonon of 47 meV the length √(ħ/2mω) is 5.4 Å. The polaron is bound by 307 meV, and its mass is 33. With the band's anisotropy, the coupling is taken to add to the polaron's mass as α = 6.91 would in a round band. By direction and band, the masses run from about 1.3 to 6.3 or more, so one mass stands for them only roughly. The polaron's binding and mass count as no value, since so strongly coupled a carrier may well trap itself and hop, which a large polaron's model doesn't describe.", "The remaining notes are on the crystal's structure and ground state.", "Without spin–orbit coupling, a wide gap in r²SCAN of an oxide of Bi is typically within about 10% of the measured edge of absorption."]}, "run_times": {"this_property": ["r²SCAN DFPT Γ-point phonons, permittivity and Born charges with their ground state (16 atoms, 48 k-points, further k-points of its own for the field's response): 1.7 min on 16 vCPUs (AMD EPYC).", "r²SCAN single point with band energies, 4 runs (16 atoms, 48 k-points): from 6 s (bands at 30 k-points) to 20 s (bands at 393 k-points) on 16 vCPUs (AMD EPYC), summing to 49 s.", "r²SCAN single point with band energies, 2 runs (16 atoms, 48 k-points): 13 s (bands at 1 k-point) and 15 s (bands at 15 k-points) on 4 vCPUs (AMD EPYC).", "Together these used 42 vCPU-minutes."]}}